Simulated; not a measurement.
{"formula": "CsSbClF3", "space_group": "I-42m", "property": "Pockels effect", "method": {"name": "r²SCAN perturbation theory for χ⁽²⁾, the Raman tensors, the Born charges and the vibrations at Γ, in a clamped cell at 0 K and at low optical frequency", "program": "The DFT code, with our own scripts for combining those by Veithen, Gonze and Ghosez's formula", "known_error": "The error of these figures isn't known, since our tests against measurement counted no such run."}, "notes": ["A direction in square brackets is a lattice vector's.", "The values leave out spin–orbit coupling.", "The remaining notes are on the crystal's structure and ground state.", "The gap of a halide in r²SCAN is typically 25 to 35% too narrow, by our tests.", "With spin–orbit coupling a gap in r²SCAN is usually too narrow, so it needn't be nearer the real one than the gap without."], "caution": "Some of these results are doubtful; see the notes after them.", "structure": {"cell": {"a": 9.898, "c": 11.705}, "sites": [["Cs", "4d", 0, 0.5, 0.25], ["Cs", "4e", 0, 0, 0.1964], ["Sb", "8i", 0.2105, 0.2105, 0.459], ["Cl", "8f", 0.2912, 0, 0], ["F", "8i", 0.2209, 0.2209, 0.8148], ["F", "16j", 0.0316, 0.2243, 0.3829]], "relaxed_in": "r²SCAN", "starting_structure": "a measured one from the Crystallography Open Database"}, "values": {"largest_r_pm_per_V": null, "largest_n3r_pm_per_V": null, "largest_n3r_over_the_permittivity_along_the_field_pm_per_V": null}, "ground_state": {"method": "r²SCAN", "program": "dft", "energy_above_hull_meV_per_atom": 0, "magnetic_order": "none"}, "notes_on_the_results": {"notes": ["This run failed a check, so its figures are only in these notes, as calculated, and aren't given as values. The polar vibrations' springs are so weak, above all that of the one at 35 cm⁻¹, that an error of 0.06 eV/Å² in the force constants could change the result by more than a quarter. That vibration's kinetic energy is 57% Cs, 28% Sb and 13% F.", "The electrons' response keeps r²SCAN's own gap, which is about 4.1 eV on its k-mesh, though a mesh can miss the band edges. The cell is clamped, as above its acoustic resonances, so the part that a piezoelectric strain adds is left out.", "r in pm/V, with its electrons' and its ions' parts in brackets, and x, y and z along a, b and c: r₄₁ = +0.82 (+0.06, +0.76), r₆₃ = +0.61 (+0.05, +0.56), and symmetry gives the rest.", "The largest coefficient for any polarisation of the light and direction of the field is 0.88 pm/V, for light polarised along [111] and a field at θ = 66° from z and φ = 45° from x. The clamped permittivity along that field is 15.5.", "Of that coefficient, taken as positive, the electrons give +0.07 pm/V and the ions +0.81. The ions' largest parts come from the vibrations at 35 cm⁻¹ (+1.43 pm/V, with its kinetic energy 57% on Cs, 28% on Sb and 13% on F), 60 cm⁻¹ (−1.37 pm/V, with 59% on Cs, 23% on Sb and 14% on F) and 44 cm⁻¹ (+0.79 pm/V, with 73% on Cs and 17% on F). An assumed error of 0.06 eV/Å² in the force constants could change the largest r by about 0.61 pm/V.", "The electrons' refractive index n at low frequency is 1.715 for light polarised across c and 1.527 along it. A field E changes the refractive index n by −n³rE/2.", "The product n³r reaches 3.89 pm/V, for about the same light and field as r.", "The ratio of n³r to the clamped permittivity along the field reaches 0.62 pm/V, for light polarised along [110] and a field along c. There n is 1.715, the clamped permittivity is 4.98, and r is 0.61 pm/V, of which the electrons give +0.05 pm/V and the ions +0.56. The ions' largest parts come from the vibrations at 48 cm⁻¹ (+0.50 pm/V, with its kinetic energy 47% on Sb, 32% on Cs and 14% on F) and 84 cm⁻¹ (+0.48 pm/V, with 37% on Cl, 30% on F and 25% on Cs). An assumed error of 0.06 eV/Å² in the force constants could change the r in the largest n³r over the permittivity by about 0.12 pm/V."]}, "run_times": {"this_property": ["r²SCAN DFPT Raman tensors and χ⁽²⁾ with their ground state (24 atoms, 2×2×2 k-mesh, 3×3×3 k-mesh for the density and further k-points of its own for the field's response): 3.2 min on 16 vCPUs (Intel Xeon).", "r²SCAN DFPT Γ-point phonons, permittivity and Born charges with their ground state (24 atoms, 16 k-points, further k-points of its own for the field's response): 2.0 min on 16 vCPUs (Intel Xeon).", "Together these used 84 vCPU-minutes."]}}